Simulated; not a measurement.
{"formula": "Hf3Al3C5", "space_group": "P6_3/mmc", "property": "vacancy", "of": {"defect": "C vacancy", "site": ["C", "4e", 0, 0, 0.1509], "charge": 0}, "method": {"name": "r²SCAN supercell, relaxed in a fixed cell", "program": "dft", "known_error": "In 25 pure metals the vacancy's energy was 0.3 eV from the measured one on average and up to 1.1 eV off; no alloy or metallic compound was checked, and of magnetic compounds only two oxides, whose O vacancies were 0.3 and 0.9 eV too high."}, "notes": ["It is in a supercell of 154 atoms that repeats every 8.8 Å.", "Its cell was run without spin, so no moment was looked for.", "In the compound the chemical potential of C is at most its element's, and wherever it is lower, the vacancy costs less by as much.", "An element's sites are numbered in the order in which the structure lists them.", "The values leave out spin–orbit coupling."], "values": {"formation_energy_with_its_atom_put_in_its_element_eV": 2.52, "the_same_with_no_atom_moved_eV": 2.86, "element_as": "graphite (space group P6_3/mmc)", "change_of_net_moment_muB": null}, "structure": {"cell": {"a": 3.318, "c": 27.395}, "sites": [["Hf", "2a", 0, 0, 0], ["Hf", "4f", "1/3", "2/3", 0.5944], ["Al", "2b", 0, 0, 0.25], ["Al", "4f", "1/3", "2/3", 0.1765], ["C", "2c", "1/3", "2/3", 0.25], ["C", "4e", 0, 0, 0.1509], ["C", "4f", "1/3", "2/3", 0.0497]], "relaxed_in": "r²SCAN", "starting_structure": "a calculated one from the Materials Project"}, "ground_state": {"method": "r²SCAN", "program": "dft", "energy_above_hull_meV_per_atom": 0, "magnetic_order": "none"}, "notes_on_the_results": {"notes": ["Of the sites that DFT relaxed, the cheapest is C2.", "Relaxing moves the nearest atoms: 3 Al by 0.03 Å outwards on average.", "A learned potential (PET-OMat) gave DFT its first guesses, and found no other low minimum by pushing the atoms around this vacancy. Also relaxed: C3, at the same energy (its largest move is Al's 0.17 Å); C1, 0.77 eV higher (its largest move is Al's 0.17 Å)."]}, "run_times": {"this_property": ["Choice of a supercell: 1 s on 16 vCPUs (Intel Xeon).", "The learned potential PET-OMat, relaxations of a supercell with a vacancy (153 atoms, 3 defect positions): 91 s on 16 vCPUs (Intel Xeon).", "r²SCAN relaxation in a fixed cell, 4 runs (9 k-points): from 8.2 min (154 atoms, 4 steps) to 20 min (153 atoms, 13 steps) on 16 vCPUs (AMD EPYC), summing to 56 min.", "r²SCAN single point, 5 runs: from 9 s (22 atoms, 63 k-points) to 3.5 min (153 atoms, 9 k-points) on 16 vCPUs, summing to 11 min.", "r²SCAN single point, 3 runs (147 k-points): from 8.4 min to 18 min (both of those: 153 atoms) on 32 vCPUs (AMD EPYC), summing to 41 min.", "Together these used 40 vCPU-hours.", "Its runs, timed or not, include those on the perfect crystal, but not any shared ones behind its element's energy."]}}